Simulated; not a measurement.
{"fragment": "Co(CO)4", "formula": "CoC4O4", "covered_by": "Co*, 16 in the cell, or 17.6 a nm²", "face": "CoAl(110)", "about": "Part of a network of reactions for the thermal atomic layer deposition of CoAl on itself. The slab was cut from the crystal at rev-vdW-DF2's lattice (a = 2.839 Å), and is 6.2 Å thick, with its lowest 50% of atoms held and Al and Co outermost. It's the face that NiAl and RhAl have lowest in rev-vdW-DF2, and its surface energy is 5% above that of CoAl's own lowest, (210), at the middle of the film's range of chemical potentials. In rev-vdW-DF2's tests of this slab with Cl, CO and an adatom, a finer k-mesh than the energies' moved an energy of adsorption by up to 0.02 eV (0.8%), a wider cell (where the site was the same) by 0.006 eV (0.3%), and more held layers by 0.04 eV (1.9%), where the percentages are of those energies' mean size. The clean slab has no moment in rev-vdW-DF2, but r²SCAN+rVV10 has a magnetic state that is 41 meV an atom lower, which isn't used.", "method": "Plane-wave PAW DFT in our DFT code. rev-vdW-DF2 made the structures and vibrations, from starts that learned potentials proposed, and r²SCAN+rVV10, optB88-vdW and RPBE are single points on those structures. optB88-vdW is close kin to rev-vdW-DF2, so their agreement shows little. RPBE has no dispersion, so it binds large fragments too weakly, to the slab and to each other. A star marks what is adsorbed. Energies are electronic, with no zero-point energy unless they say so. PET-MAD ran with D3 dispersion. The slab is Al32Co32, with its lowest 32 atoms held, in a cell of 0.91 nm² by 25 Å, with a dipole correction. Its k-mesh is 2×2 shifted for structures and 3×3 shifted for energies, which are extrapolated from a Gaussian smearing of 0.2 eV. Each energy had a search for lower electronic states. rev-vdW-DF2's also tested for a magnet, and the other methods have spin only where it found one. In a bond or a structure the slab's atoms are marked (s) and the layer's (l), and z is from the slab's highest atom under the layer alone. Atoms count as bonded within 1.22 times the sum of their covalent radii plus 0.1 Å, and hollows of different stacking aren't told apart. Wavenumbers are with the slab held still, so by the reduced mass the stretch of a bond to one of its atoms is too low, by up to about half where that atom is much the lighter. The layer is held still too, so the stretch of a heavy atom's bond to one of its light atoms can be several times too low. The layer serves as the surface. Its atoms stay near their places in the lowest arrangement found in which all touch the slab, and none of the slab's moves by over about 1.8 Å. Each energy is taken against that layer alone. Whatever the equation names is added to the whole layer. Whether such a layer would form, or last at a process's temperature, isn't tested here.", "the_layer_alone_in_rev-vdW-DF2": {"copies_by_their_bonds": {"Co to 2 Al and 2 Co": 16}, "contacts_of_bonding_length_between_copies": {"Co–Co": 32}}, "known_errors": ["Against 9 binding energies of H, O and small molecules on Ru, Rh and Ir, derived from measurements, the mean absolute error was 0.33 eV (29% of the mean size) in rev-vdW-DF2, 0.49 (43%) in r²SCAN+rVV10, 0.33 (29%) in optB88-vdW and 0.29 (25%) in RPBE. In rev-vdW-DF2, all of them were too strong. RPBE's error is mostly that of NH₃ and two alkanes, which it binds too weakly or not at all. In rev-vdW-DF2, 7 differences between them of over 0.2 eV (0.61 on average) were 25% off, and 100% had the right sign. So rev-vdW-DF2 missed our pass mark (0.2 eV and 25%, with differences under 50% off and 85% right in sign). Trends between faces are barely tested. No measured case had a halogen, a precursor or a large ligand, or was on Mo or a compound.", "In all 26 whole reactions that were checked against tabulated enthalpies (of metal halides, carbonyls and RuO₄), all four methods put the way from the gaseous precursor to the film too far uphill, by a mean 1.6 to 1.9 eV a molecule (47% to 57% of the mean size). Their spread doesn't show this error, and how it's shared among the steps is unknown.", "That check is of clean faces. Among spectators only two values were checked, water's binding among O on Ru and CO's barrier to burning among O on Rh (with 0.44 of a layer, against the measured 0.5), and the mean absolute error was 0.18 eV (20% of the mean size) in rev-vdW-DF2, 0.33 (37%) in r²SCAN+rVV10, 0.18 (21%) in optB88-vdW and 0.27 (30%) in RPBE. These are too few for a pass.", "A lower arrangement may exist. A fragment that is no step's reactant has seldom had such a start.", "Of 161 random states and tops on covered faces, a search twice as long from another seed found one lower by over 0.1 eV for 29 (18%), by 1.12 eV at most, and only a higher one for 25. It found one for 1 of the 2 that had none.", "In 14 random cases with no spin in the narrower cells, VASP's r²SCAN+rVV10 gave the saddles' heights over their two ends within 0.008 eV of this program's on average (1.0% of their mean size), and 0.04 eV at worst."], "search": "The learned potential PET-MAD relaxed 112 starts, and then 96 changes to the lowest. The starts brought the free molecule down onto the layer, and as that could bond its centre to the surface, 72 more were docked. Another learned potential relaxed the lowest again, with more starts. DFT relaxed 6 of the proposed structures.", "reaction": "Co(CO)4(g) → Co(CO)4*", "its_energy_eV": {"covered": {"rev-vdW-DF2": -4.42, "optB88-vdW": -4.15, "RPBE": -2.06, "signs": "agree"}}, "in_rev-vdW-DF2": {"bonded": "Co to 4 Co; C to 2 Co; O to 1 Co (×3); C to 3 Co (×2)", "bonds_to_the_slab_Å": {"Co1–Co(l)": [2.38, 2.46, 2.55, 2.63], "C4–Co(l)": [1.86, 2.25], "O5–Co(l)": [2.07], "C6–Co(l)": [1.92, 2.03, 2.23], "O7–Co(l)": [2.08], "C8–Co(l)": [1.97, 2.01, 2.16], "O9–Co(l)": [2.08]}, "own_bonds_Å": {"Co1–C2": 1.76, "C2–O3": 1.15, "Co1–C4": 1.88, "C4–O5": 1.23, "Co1–C6": 1.93, "C6–O7": 1.24, "Co1–C8": 1.88, "C8–O9": 1.24}, "bader_charge_e": -1.53, "bader_charges_e": {"Co1": 0.52, "C2": 0.97, "O3": -1.09, "C4": 0.48, "O5": -1.09, "C6": 0.39, "O7": -1.06, "C8": 0.41, "O9": -1.06}, "work_function_eV": {"the_layer_alone": 5.24, "with_it": 5.79}, "moment_of_the_cell_μB": {"the_layer_alone": 33.8, "with_it": 30.66}, "wavenumbers_cm-1": "51 62 107 130 148 155 165 179 244 254 260 304 331 346 364 378 398 409 425 474 481 529 551 1454 1479 1536 2038", "structure_Å": "Co1 0.00 0.00 3.71; C2 -0.05 0.07 5.47; O3 -0.08 0.10 6.62; C4 1.65 0.88 3.50; O5 2.71 1.17 4.05; C6 -1.90 -0.14 3.39; O7 -2.91 -0.55 3.99; C8 0.28 -1.83 3.39; O9 0.21 -2.90 4.01; Co(l) -1.00 -1.25 1.95; Co(l) -1.64 1.20 2.04; Co(l) 0.86 1.44 1.91; Co(l) 1.58 -1.14 2.06; Co(l) 3.39 1.12 2.09; Co(l) -3.43 -1.01 2.03; Co(l) 0.05 -3.49 2.02"}, "notes": ["So that value says nothing of the layer's effect, and isn't given."], "doubts": ["Some of these results are doubtful; see the notes after them."], "notes_on_the_results": {"doubts": ["Co(CO)4* has a moment, but r²SCAN+rVV10 would make the whole slab a magnet. So that method ran without spin, and its energy includes rev-vdW-DF2's change with spin, of -3.97 eV.", "Co(CO)4* has a moment in RPBE that differs from rev-vdW-DF2's by over 2 μB, so that energy may include the slab's own magnetism.", "In rev-vdW-DF2 1 of 6 starts of Co(CO)4* didn't stay as they were. The lowest of those became Co(CO)3* + CO*, 0.07 eV above the given state, which may be short-lived.", "On PET-MAD 27 of 112 starts of Co(CO)4* broke up, so it may split as it lands. Its state is only the lowest that stayed whole.", "The layer alone has a moment, but r²SCAN+rVV10 would make the whole slab a magnet. So that method ran without spin, and its energy includes rev-vdW-DF2's change with spin, of -5.00 eV.", "The layer alone has a moment in RPBE that differs from rev-vdW-DF2's by over 2 μB, so that energy may include the slab's own magnetism."]}, "run_times": ["a search for a fragment's layers with the learned potential PET-MAD (85 atoms): 2,120 s on 16 vCPUs (AMD EPYC).", "anneals by molecular dynamics, and relaxations with a learned potential, and not DFT (80 atoms): 112 s on one shared H100.", "relaxations with a learned potential, and not DFT, 2 runs (80 to 89 atoms): 1 to 28 s each on one shared H100.", "rev-vdW-DF2 relaxation of a slab in our DFT code, 11 runs (80 to 89 atoms): 130 to 396 s each on 16 vCPUs (AMD EPYC, Intel Xeon).", "rev-vdW-DF2 single point on a slab in our DFT code, with a search for lower electronic states, 7 runs (80 to 89 atoms): 45 to 529 s each on 16 vCPUs (AMD EPYC, Intel Xeon).", "a search for a fragment's poses with the learned potential PET-MAD (89 atoms): 2,521 s on 16 vCPUs (Intel Xeon).", "r²SCAN+rVV10 single point on a slab in our DFT code, with a search for lower electronic states, 2 runs (80 to 89 atoms): 191 to 344 s each on 16 vCPUs (Intel Xeon).", "optB88-vdW single point on a slab in our DFT code, with a search for lower electronic states, 2 runs (80 to 89 atoms): 246 to 712 s each on 16 vCPUs (AMD EPYC, Intel Xeon).", "RPBE single point on a slab in our DFT code, with a search for lower electronic states, 2 runs (80 to 89 atoms): 169 to 526 s each on 16 vCPUs (AMD EPYC, Intel Xeon).", "rev-vdW-DF2 force constants of an adsorbate by finite differences in our DFT code, 2 runs (89 atoms): 567 to 862 s each on 16 vCPUs (AMD EPYC)."]}